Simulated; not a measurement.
{"material": "amorphous SiO₂/largely crystalline HfO₂ with an oxide layer of 75% Ta and 25% Zr", "family": "dipole layers between amorphous silica and largely crystalline hafnia", "design": {"dopant": "Zr", "codopant": "Ta", "share": 75}, "added_cations_1e14_per_cm2": {"Ta": 5.44, "Zr": 1.81}, "method": "Learned potentials made this structure. NEP89 quenched the two films, and PET-MAD relaxed them, and then, with every mass set to 25 u, melted the middle of the stack at 5000 K, held it at 3200 K for 4.5 ps, cooled it to 1400 K in 9 ps and then to 100 K, and relaxed it. r²SCAN at 500 eV (PAW, Γ point, dipole correction) then relaxed it for up to 12 steps, towards 0.12 eV/Å. Atoms tagged 0 stayed where the potentials put them, and those tagged 2 moved as one body. The undoped stacks' and crystalline oxides' values were calculated beforehand in the DFT code, with the same PAW files. A threshold shift is the vacuum step of a blank, which is the same stack with a layer of HfO₂, less this stack's.", "check_against_measurements": "This method missed its check: for six elements, differences between mean shifts were 0.32 V off, where 0.25 was allowed and predicting no change gives 0.44. That supports a large change's direction, and not its size. The other quantities are unchecked. No measured shift was compared for Zr.", "limits": "There is no silicon channel, gate metal or fixed charge, and the layer was put at the interface by hand. The potentials have no explicit long-range electrostatics. PET-MAD's energies favour large dipoles more than r²SCAN's do, so it probably exaggerates differences between layers. The slab's free faces can set its gap. The melt's height is fixed by an assumed volume for each oxide, which the added thickness mostly repeats.", "note": "This is one small glass. Its step scatters from glass to glass by 0.6 to 1.2 V, depending on the layer, so only the mean of many is a prediction. A state's shares are as the DFT code divides it among the atoms, and another division would give other shares.", "zero_of_the_shifts": "The blank only adds HfO₂ to HfO₂, which should shift nothing, yet its vacuum step lies 0.26 ± 0.05 V from that of the stack with no layer, for an unknown cause. So the zero of these shifts is unsure by about that much, and those from the blank were mostly more negative than the measured ones. This layer's mean shift is negative from the blank and positive from the stack with no layer, so the calculation doesn't show which way it moves a threshold.", "threshold_shift_of_all_cells_V": {"mean": -0.092, "standard_error": 0.071, "cells": 126, "mean_from_the_stack_with_no_layer": 0.18}, "r2SCAN": {"vacuum_step_hafnia_less_silica_eV": -0.814, "slab_gap_eV": 3.605, "highest_filled_state_shares": {"O": 0.93, "Si": 0.0, "Hf": 0.07, "Zr": 0.0, "Ta": 0.0}, "lowest_empty_state_shares": {"O": 0.32, "Si": 0.01, "Hf": 0.06, "Zr": 0.25, "Ta": 0.36}, "threshold_shift_V": 0.36, "largest_force_left_eV_per_angstrom": 0.152, "dopants": {"Ta": {"effective_coordination_number": 5.04, "oxygen_bond_angstrom": 1.944, "share_of_its_oxygens_on_Si": 0.19, "share_of_its_oxygens_on_Hf": 0.63}, "Zr": {"effective_coordination_number": 4.94, "oxygen_bond_angstrom": 2.051, "share_of_its_oxygens_on_Si": 0.45, "share_of_its_oxygens_on_Hf": 0.18}}, "Si_O_Si_bridges": 42, "oxygens_on_one_Si": 12, "O_O_bonds": 0}, "structure_from_the_learned_potentials": {"cell_angstrom": [10.5, 10.5, 30.0], "elements": "O O Si Si Si O O O Si O O Si O O Si O Si O Si Si O O O O O Si O Si O O O O Si O Si Si O O Si O O O O Si O O O O O O Si O O Si O O O O O O Si O Si O Si Si O O O Si Si O O O O O O O Hf O O Hf O Hf O Hf Hf O Hf O Hf Hf O O Hf O O O Hf O O O O O O Hf O O Hf O O Hf O O Hf O Hf O Hf O Hf Hf Hf O Hf O Hf O O O Hf O O O O O O O O O Hf O O Hf O O O Zr O O Ta Ta O O O Ta O Ta Zr O O O O O Ta O O O Ta O O", "tags": "111000111001100110111010000111100000001000100111101011110011111010111000221111211121221112211211222122211221112111112111122122111212121122111112111111111111111111111111111", "positions_angstrom": [[4.423, 8.601, 10.496], [9.67, 0.423, 10.793], [0.959, 6.355, 10.997], [5.177, 0.056, 6.957], [10.236, 8.836, 7.343], [8.065, 0.122, 8.656], [1.753, 2.889, 13.052], [3.559, 6.69, 15.389], [6.428, 0.584, 12.504], [1.141, 4.42, 7.737], [4.697, 5.555, 5.776], [1.015, 3.199, 11.646], [5.311, 1.6, 13.064], [2.021, 5.082, 5.372], [1.091, 3.98, 6.17], [2.22, 7.22, 11.549], [5.018, 6.18, 15.99], [6.965, 6.523, 6.92], [9.001, 9.893, 9.772], [4.642, 4.185, 9.377], [1.041, 6.394, 9.38], [5.476, 10.496, 8.52], [8.2, 6.676, 9.342], [4.266, 1.364, 6.558], [8.49, 2.088, 6.927], [3.159, 6.142, 5.902], [2.283, 10.496, 5.586], [4.872, 10.124, 10.03], [1.017, 4.785, 11.384], [1.729, 2.418, 10.408], [3.228, 4.966, 9.557], [9.384, 10.019, 6.547], [2.674, 8.983, 6.1], [4.204, 9.258, 6.678], [2.622, 1.268, 6.57], [8.585, 3.684, 6.584], [8.774, 4.814, 7.764], [2.877, 6.382, 7.489], [2.835, 1.666, 9.499], [6.706, 0.15, 6.351], [2.934, 7.616, 5.218], [1.292, 8.655, 6.932], [3.714, 8.674, 13.13], [8.154, 0.487, 7.078], [1.854, 2.555, 5.992], [8.252, 8.789, 10.722], [4.106, 2.661, 9.182], [7.86, 1.362, 12.507], [5.604, 4.494, 10.628], [9.471, 7.399, 7.15], [1.787, 3.861, 14.364], [7.084, 4.106, 5.993], [7.343, 6.404, 11.728], [9.427, 1.185, 12.192], [6.048, 0.144, 10.999], [1.714, 7.375, 18.902], [10.009, 3.853, 5.737], [5.543, 4.683, 8.14], [4.733, 6.504, 12.052], [9.972, 6.904, 11.44], [8.456, 7.18, 10.84], [6.168, 4.471, 13.097], [3.76, 7.779, 11.778], [2.164, 1.002, 8.13], [5.984, 5.487, 11.869], [2.068, 5.464, 8.553], [10.011, 2.666, 11.896], [3.486, 0.433, 10.293], [6.099, 7.33, 15.73], [8.352, 6.4, 7.782], [6.032, 5.204, 6.666], [10.206, 9.215, 8.924], [9.35, 3.358, 23.137], [1.845, 10.219, 22.518], [2.334, 1.799, 20.731], [6.966, 6.204, 19.45], [9.236, 3.242, 15.68], [1.527, 9.91, 19.175], [3.287, 8.619, 22.967], [5.938, 1.351, 18.395], [7.753, 4.35, 21.193], [10.455, 8.563, 18.567], [9.929, 8.702, 24.782], [5.965, 3.553, 21.996], [1.875, 1.624, 24.443], [3.056, 1.582, 22.78], [3.19, 8.83, 15.029], [4.98, 5.695, 21.716], [8.632, 5.108, 19.496], [4.104, 3.401, 22.933], [8.662, 1.439, 22.932], [0.573, 0.016, 20.858], [3.772, 0.321, 17.74], [6.786, 4.775, 23.678], [5.912, 0.028, 21.91], [4.962, 9.844, 15.5], [9.741, 7.052, 22.896], [7.188, 7.765, 24.708], [5.912, 6.639, 23.757], [4.066, 1.825, 15.594], [9.856, 10.194, 22.642], [1.48, 3.574, 22.644], [1.956, 8.67, 24.597], [6.841, 2.221, 23.13], [8.458, 1.877, 18.164], [0.602, 6.945, 24.357], [1.699, 6.834, 22.658], [4.922, 1.741, 21.46], [6.12, 7.417, 20.669], [2.478, 5.095, 20.893], [1.868, 5.049, 24.666], [4.222, 1.696, 19.523], [2.411, 5.02, 18.498], [4.482, 10.216, 20.195], [7.627, 0.328, 19.177], [10.217, 1.848, 21.166], [8.695, 5.262, 22.898], [6.898, 9.225, 20.366], [0.861, 3.384, 20.574], [7.86, 4.523, 17.659], [0.953, 6.792, 20.768], [2.999, 5.195, 22.958], [0.487, 3.407, 24.338], [4.502, 7.306, 19.484], [8.358, 8.562, 23.303], [9.871, 1.442, 24.625], [3.302, 8.98, 19.14], [10.233, 5.092, 21.117], [1.932, 10.47, 15.556], [7.355, 10.355, 23.301], [4.129, 5.254, 19.586], [9.892, 5.233, 24.678], [10.236, 3.72, 18.835], [5.372, 8.41, 22.52], [7.433, 6.964, 22.251], [2.788, 8.25, 21.074], [3.917, 6.785, 24.018], [4.283, 0.043, 23.205], [3.342, 2.772, 18.045], [5.113, 3.6, 19.939], [7.036, 8.95, 15.13], [7.524, 1.13, 20.928], [7.125, 10.181, 16.762], [0.663, 10.292, 24.231], [5.766, 4.792, 15.583], [10.336, 8.585, 16.636], [9.713, 6.776, 19.186], [5.059, 3.191, 14.213], [3.064, 8.318, 17.142], [4.471, 5.798, 17.478], [0.023, 9.906, 15.036], [2.512, 1.65, 16.798], [9.474, 10.15, 19.285], [8.509, 5.817, 15.195], [0.811, 6.083, 16.569], [5.558, 0.884, 16.551], [3.362, 4.198, 14.456], [9.919, 2.394, 17.268], [10.352, 6.746, 14.971], [0.799, 5.146, 14.184], [10.188, 0.37, 13.403], [1.458, 2.954, 15.734], [6.644, 9.769, 13.424], [0.1, 8.533, 20.829], [7.695, 4.307, 15.89], [0.996, 1.572, 17.971], [6.527, 2.377, 15.671], [9.865, 0.727, 16.15], [2.476, 6.419, 17.276], [8.989, 8.608, 14.61], [1.192, 8.275, 14.468]]}, "structure_after_r2SCAN": {"cell_angstrom": [10.5, 10.5, 30.0], "elements": "O O Si Si Si O O O Si O O Si O O Si O Si O Si Si O O O O O Si O Si O O O O Si O Si Si O O Si O O O O Si O O O O O O Si O O Si O O O O O O Si O Si O Si Si O O O Si Si O O O O O O O Hf O O Hf O Hf O Hf Hf O Hf O Hf Hf O O Hf O O O Hf O O O O O O Hf O O Hf O O Hf O O Hf O Hf O Hf O Hf Hf Hf O Hf O Hf O O O Hf O O O O O O O O O Hf O O Hf O O O Zr O O Ta Ta O O O Ta O Ta Zr O O O O O Ta O O O Ta O O", "tags": "111000111001100110111010000111100000001000100111101011110011111010111000221111211121221112211211222122211221112111112111122122111212121122111112111111111111111111111111111", "positions_angstrom": [[4.428, 8.593, 10.441], [9.646, 0.551, 10.705], [0.996, 6.463, 10.936], [5.177, 0.056, 6.957], [10.236, 8.836, 7.343], [8.065, 0.122, 8.656], [1.463, 3.043, 12.982], [3.268, 7.104, 15.229], [6.293, 0.94, 12.382], [1.141, 4.42, 7.737], [4.697, 5.555, 5.776], [0.926, 3.313, 11.486], [5.137, 1.997, 12.786], [2.021, 5.082, 5.372], [1.091, 3.98, 6.17], [2.251, 7.29, 11.532], [4.718, 6.581, 15.854], [6.965, 6.523, 6.92], [9.025, 9.942, 9.758], [4.662, 4.221, 9.416], [1.069, 6.489, 9.321], [5.476, 10.496, 8.52], [8.236, 6.706, 9.338], [4.266, 1.364, 6.558], [8.49, 2.088, 6.927], [3.159, 6.142, 5.902], [2.283, 10.496, 5.586], [4.836, 10.129, 10.01], [1.074, 4.884, 11.221], [1.726, 2.458, 10.365], [3.233, 4.981, 9.553], [9.384, 10.019, 6.547], [2.674, 8.983, 6.1], [4.204, 9.258, 6.678], [2.622, 1.268, 6.57], [8.585, 3.684, 6.584], [8.774, 4.814, 7.764], [2.877, 6.382, 7.489], [2.843, 1.687, 9.494], [6.706, 0.15, 6.351], [2.934, 7.616, 5.218], [1.292, 8.655, 6.932], [3.666, 8.896, 13.037], [8.154, 0.487, 7.078], [1.854, 2.555, 5.992], [8.279, 8.861, 10.724], [4.139, 2.681, 9.239], [7.684, 1.741, 12.151], [5.569, 4.604, 10.716], [9.471, 7.399, 7.15], [1.64, 4.238, 14.083], [7.084, 4.106, 5.993], [7.379, 6.523, 11.703], [9.256, 1.494, 11.955], [5.959, 0.175, 11.008], [1.401, 7.956, 18.69], [10.009, 3.853, 5.737], [5.543, 4.683, 8.14], [4.787, 6.643, 12.164], [10.013, 7.014, 11.447], [8.492, 7.263, 10.811], [6.373, 4.705, 13.218], [3.775, 7.875, 11.785], [2.164, 1.002, 8.13], [6.035, 5.63, 11.916], [2.068, 5.464, 8.553], [9.866, 2.931, 11.528], [3.444, 0.424, 10.275], [5.871, 7.685, 15.611], [8.352, 6.4, 7.782], [6.032, 5.204, 6.666], [10.206, 9.215, 8.924], [9.052, 3.972, 22.93], [1.547, 10.833, 22.311], [2.034, 2.408, 20.532], [6.652, 6.806, 19.193], [8.892, 3.79, 15.333], [1.26, 10.506, 19.011], [2.989, 9.233, 22.76], [5.636, 1.91, 18.227], [7.452, 4.976, 20.949], [10.149, 9.184, 18.448], [9.631, 9.317, 24.575], [5.686, 4.158, 21.792], [1.577, 2.238, 24.236], [2.758, 2.197, 22.573], [2.97, 9.283, 14.864], [4.7, 6.303, 21.504], [8.315, 5.712, 19.201], [3.806, 4.015, 22.726], [8.364, 2.054, 22.725], [0.282, 0.653, 20.658], [3.465, 0.854, 17.578], [6.488, 5.389, 23.47], [5.609, 0.624, 21.712], [4.724, 10.265, 15.384], [9.443, 7.667, 22.689], [6.89, 8.38, 24.501], [5.614, 7.253, 23.55], [3.8, 2.298, 15.453], [9.558, 10.808, 22.435], [1.182, 4.189, 22.436], [1.658, 9.285, 24.39], [6.554, 2.846, 22.94], [8.114, 2.471, 17.889], [0.304, 7.559, 24.15], [1.401, 7.449, 22.451], [4.621, 2.34, 21.271], [5.84, 8.012, 20.452], [2.173, 5.71, 20.698], [1.57, 5.664, 24.459], [3.928, 2.276, 19.347], [2.043, 5.575, 18.312], [4.195, 10.788, 20.013], [7.339, 0.916, 18.992], [9.925, 2.484, 20.971], [8.397, 5.877, 22.691], [6.635, 9.818, 20.166], [0.56, 4.007, 20.355], [7.718, 5.264, 17.209], [0.652, 7.384, 20.575], [2.701, 5.81, 22.751], [0.189, 4.021, 24.13], [4.21, 7.891, 19.289], [8.06, 9.176, 23.096], [9.573, 2.056, 24.418], [3.016, 9.551, 18.939], [9.934, 5.683, 20.893], [1.728, 10.996, 15.35], [7.057, 10.97, 23.094], [3.817, 5.848, 19.402], [9.594, 5.847, 24.471], [9.906, 4.301, 18.608], [5.074, 9.025, 22.313], [7.133, 7.58, 22.046], [2.505, 8.836, 20.874], [3.619, 7.4, 23.811], [3.985, 0.657, 22.998], [2.999, 3.304, 17.873], [4.794, 4.194, 19.74], [6.85, 9.353, 15.142], [7.203, 1.76, 20.723], [6.838, 10.565, 16.777], [0.365, 10.906, 24.024], [5.424, 5.163, 15.472], [10.261, 9.355, 16.567], [9.396, 7.372, 18.987], [4.856, 3.473, 14.071], [2.813, 8.825, 16.932], [4.132, 6.297, 17.341], [-0.191, 10.447, 14.933], [2.179, 2.158, 16.641], [9.207, 10.813, 19.141], [8.349, 6.42, 14.681], [0.509, 6.674, 16.208], [5.277, 1.328, 16.414], [3.213, 4.575, 13.971], [9.555, 3.034, 17.01], [10.25, 7.18, 14.453], [0.696, 5.54, 13.828], [9.948, 0.805, 13.247], [1.303, 3.549, 15.548], [6.563, 10.329, 13.518], [-0.168, 9.141, 20.649], [7.463, 4.992, 15.412], [0.621, 2.167, 17.736], [6.267, 2.662, 15.464], [9.609, 1.373, 15.894], [2.119, 6.956, 17.082], [8.803, 9.089, 14.605], [0.984, 8.799, 14.24]]}, "run_times": ["melt and quench of 2 cells with the learned potential PET-MAD, 64 runs (171 atoms): 2,105 to 7,622 s each on 4 vCPUs (AMD EPYC, Intel Xeon).", "r²SCAN relaxation, 127 runs (171 atoms): 131 to 678 s each on 16 vCPUs (AMD EPYC, Intel Xeon).", "HSE06 single point, 4 runs (171 atoms): 549 to 724 s each on 16 vCPUs (AMD EPYC)."]}